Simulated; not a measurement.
{"formula": "TlScP2S6", "space_group": "Fdd2", "property": "relaxed structure and formation energy", "method": {"name": "r²SCAN+rVV10", "program": "our DFT code"}, "notes": ["A learned potential took the relaxation's first steps, and DFT finished it. No distortion of lower symmetry was looked for, except any that an order of spins or orbitals brings, so the crystal may be unstable against one.", "The values with spin–orbit coupling rest on a further run, with no atom moved. All the others leave it out. In our tests on six compounds, our DFT code and VASP differed by 0.01 eV per atom on average in the coupling's effect on the formation energy.", "The hull is built from a list of measured and predicted phases of these elements, in the same method. Most of those were relaxed by a learned potential and then loosely by DFT, which in a few left the potential's cell as it was.", "In our tests the cohesive energies of 22 transition metals missed by 0.4 eV per atom on average, and a compound carries its elements' errors in proportion.", "Without spin–orbit coupling, which lowers free atoms of Tl, Pb, Bi and Po, the cohesive energy is too high.", "A label such as S1 counts that element's sites, in the structure's order.", "Our list of phases has no other structure of this formula, so none was compared.", "The gap in r²SCAN+rVV10 is typically 20 to 30% too narrow, by our tests."], "caution": "Some of these results are doubtful; see the notes after them.", "structure": {"cell": {"a": 9.099, "b": 10.906, "c": 22.124}, "sites": [["Tl", "8a", 0, 0, 0], ["Sc", "8a", 0, 0, 0.3419], ["P", "16b", 0.1003, 0.4379, 0.6792], ["S", "16b", 0.0147, 0.2365, 0.3605], ["S", "16b", 0.032, 0.2634, 0.6659], ["S", "16b", 0.0523, 0.2145, 0.511]], "relaxed_in": "r²SCAN+rVV10", "before_relaxation": {"source": "a guess, made by putting other elements into another crystal's structure, and relaxing or resizing it with learned potentials", "space_group": "Fdd2", "cell": {"a": 9.343, "b": 11.019, "c": 22.209}, "sites": [["Tl", "8a", 0, 0, 0], ["Sc", "8a", 0, 0, 0.345], ["P", "16b", 0.0995, 0.4387, 0.6824], ["S", "16b", 0.0196, 0.235, 0.3636], ["S", "16b", 0.0369, 0.2648, 0.6703], ["S", "16b", 0.0575, 0.217, 0.5142]]}}, "values": {"formation_energy_eV_per_atom": -0.834, "energy_above_hull_meV_per_atom": 2, "cohesive_energy_eV_per_atom": 4.05, "band_gap_eV": 2.59, "gap_is_direct": false, "least_direct_gap_eV": 2.63, "density_g_per_cm3": 3.05, "volume_Å3_per_atom": 27.44, "magnetic_order": "none", "formation_energy_with_spin_orbit_eV_per_atom": -0.817, "band_gap_with_spin_orbit_eV": 2.58, "least_direct_gap_with_spin_orbit_eV": 2.62, "dimensions_of_bonding": 3, "is_polar": true, "nearest_neighbours_Å": {"P–S": 2.02, "Sc–S": 2.57, "Tl–S": 3.16}, "neighbours": {"Tl": "6 S (2 at 3.16, 2 at 3.17 and 2 at 3.25 Å) [TlS₆ octahedron, angles 78 to 108°]", "Sc": "6 S (2 at 2.57, 2 at 2.58 and 2 at 2.62 Å) [ScS₆ octahedron, angles 79 to 103°]", "P": "3 S (1 at 2.02, 1 at 2.03 and 1 at 2.04 Å) and 1 P at 2.27 Å", "S1": "1 P at 2.03 Å, 1 Sc at 2.62 Å (P–S–Sc 84°) and 1 Tl at 3.25 Å", "S2": "1 P at 2.02 Å, 1 Sc at 2.58 Å (P–S–Sc 85°) and 1 Tl at 3.17 Å", "S3": "1 P at 2.04 Å, 1 Sc at 2.57 Å (P–S–Sc 110°) and 1 Tl at 3.16 Å"}, "lowest_mixture_of_other_formulas": [{"formula": "Tl2ScP2S7", "space_group": "C2", "share_of_atoms": 0.6, "formation_energy_eV_per_atom": -0.816, "structure_is_by_analogy": true}, {"formula": "ScPS4", "space_group": "P-1", "share_of_atoms": 0.3, "formation_energy_eV_per_atom": -1.094, "structure_is_from": "the Materials Project"}, {"formula": "PS", "space_group": "P2_1/c", "share_of_atoms": 0.1, "formation_energy_eV_per_atom": -0.182, "structure_is_by_analogy": true}], "energy_above_that_mixture_meV_per_atom": 2}, "notes_on_the_results": {"notes": ["In a separate calculation of its elastic constants at 0 K, a strain lowered the structure's energy, so it came out mechanically unstable. These values are for it undistorted.", "Through its 6 S, Tl shares edges with 2 Sc, and corners with 2 Sc and 6 P. Through its 6 S, Sc shares edges with 2 Tl and 2 P, and corners with 2 Tl and 2 P. Through its 3 S, P shares an edge with 1 Sc, and corners with 3 Tl and 1 Sc.", "The formation energy is relative to hcp Tl, hcp Sc (ferromagnetic in r²SCAN+rVV10, unlike the real metal; the moments lower that metal by about 40 meV per Sc atom), black P (measured enthalpies usually start from red P or else from white P, which lies higher) and orthorhombic S₈.", "The PS in the mixture lies 24 meV per atom below a measured form, which is in space group C2/c (COD 2106562).", "The relaxed crystal is itself among the listed phases, one built by analogy with a form of NaScP₂S₆.", "No moments survive from a start with parallel spins.", "The band gap is indirect, from a point near k = (0.48, 0.37, 0.99) to a point near k = (0.65, 0, 0). The least direct gap lies at a point near k = (0.44, 0.57, 0.01). Here k is in the reciprocal axes of the conventional cell."], "on_the_method": {"known_error": "On compounds with a large volume per atom in our tests, it missed measured formation enthalpies by 0.06 eV per atom and volumes by 1.7% on average. Its competing phases and elements may have used any of our builds. Put on one zero, their energies agreed within 0.13 meV per atom in nine of ten, but about one magnetic run in fifty ended in another state."}}, "run_times": {"relaxation_and_ground_state": ["The learned potential PET-MAD, first guess at the structure, which DFT may not use (20 atoms): 14 s on 4 vCPUs (AMD EPYC).", "Our DFT code, r²SCAN+rVV10 single point (20 atoms, 25 k-points, spin-polarised): 21 s on 16 vCPUs (Intel Xeon).", "Our DFT code, r²SCAN+rVV10 single point (20 atoms, 15 k-points): 17 s on 4 vCPUs (Intel Xeon).", "Our DFT code, r²SCAN+rVV10 relaxation, 2 runs (20 atoms): 17 s (64 k-points, 2 steps) and 24 s (25 k-points, 8 steps) on 16 vCPUs (Intel Xeon).", "Our DFT code, r²SCAN+rVV10 single point with band energies, 4 runs (20 atoms, 25 k-points): from 14 s (bands at 30 k-points) to 18 s (bands at 28 k-points) on 16 vCPUs, summing to 62 s.", "Our DFT code, r²SCAN+rVV10+SOC single point with band energies (20 atoms, 15 k-points, bands at 12 k-points): 30 s on 16 vCPUs (Intel Xeon).", "Together these used 43 vCPU-minutes."]}}